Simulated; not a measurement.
{"formula": "Sc11Rh4", "space_group": "Fm-3m", "property": "magnetic moments under pressure", "method": {"name": "r²SCAN, from cells of slightly less and more volume with the shape and atoms relaxed, at 0 K", "program": "dft", "known_error": "In our tests of r²SCAN on three strongly magnetic metals, the net moment's fall with pressure was within 12% of the measured one in two of them, but three times too small in YFe₂, and in 29 crystals whose d ln m/d ln V was 1 or more, another meta-GGA found no magnetic order in half, and typically differed by a factor of two in the rest."}, "caution": "The crystal's structure or ground state is in some doubt; see the notes after the results.", "structure": {"cell": {"a": 13.38}, "sites": [["Sc", "24e", 0.1967, 0, 0], ["Sc", "32f", 0.1574, 0.1574, 0.1574], ["Sc", "32f", 0.3833, 0.3833, 0.3833], ["Rh", "4a", 0, 0, 0], ["Rh", "4b", 0.5, 0.5, 0.5], ["Rh", "24d", 0, 0.25, 0.25]], "relaxed_in": "r²SCAN", "starting_structure": "a calculated one from the Alexandria database"}, "values": {"log_moment_slope_with_log_volume": null, "hydrostatic_bulk_modulus_GPa": 93.0}, "ground_state": {"method": "r²SCAN", "program": "dft", "energy_above_hull_meV_per_atom": 0, "magnetic_order": "ferromagnetic", "kind_of_order_is_decided_in_this_method": false}, "notes_on_the_results": {"notes": ["With 2% less and more volume (steps of 0.02 in ln V), and the shape and atoms relaxed, in the same magnetic order, the pressure changes by +1.94 and −1.78 GPa, which is a bulk modulus of 93.0 GPa.", "The moments are too weak for a slope, at 0.000 μB per atom. From the squeezed cell to the stretched one, the integral of the spin density's size is 0.000, 0.000 and 0.080 μB per atom.", "The remaining notes are on the crystal's structure and ground state.", "The magnetic order is undecided, since the lowest states are too close to rank with confidence. DFT often gives a metal weak moments that the real one lacks, so this one's may not be real."]}, "run_times": {"this_property": ["r²SCAN relaxation in a fixed cell, 5 runs (30 atoms, 6×6×6 k-mesh, spin-polarised): from 3.6 min (4 steps) to 8.3 min (5 steps) on 16 vCPUs (Intel Xeon), summing to 28 min."]}}